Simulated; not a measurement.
{"material": "Mg₃La on α-Ga₂O₃(0001)", "family": "contacts to zinc oxide and gallium oxide", "design": {"semiconductor": "alpha-Ga2O3", "face": "(0001)", "contact": "Mg3La"}, "name": "Mg₃La on α-Ga₂O₃(0001)", "semiconductor": "alpha-Ga2O3", "semiconductor_face": "(0001)", "contact": "Mg3La", "contact_structure": "relaxed from COD 1539226", "contact_space_group": "Fm-3m", "spin": "none, so any magnetic order is left out", "terminating_element": null, "segregated_element": null, "method": "Periodic cells of alternating semiconductor and contact, each with two interfaces and its own orientation of the contact, which takes the strain. The learned potential PET-MAD chose each cell's endings and arrangement. Our DFT code then relaxed all but the semiconductor's middle in r²SCAN (PAW, 480 eV). A barrier joins r²SCAN's Fermi level to the bulk's HSE06 band edges through the electrostatic potential in that middle, with spin–orbit coupling in the valence edge. It and the interface energy are means of the cell's two interfaces. The interface energy is against the bulk semiconductor and the strained contact, whose strain energy is the learned potential's, at the chemical potentials given, which are in the middle of any range that is left free, and against the pure element for any added atoms. That with no reservoir has each cell at the potentials that favour it least, of those that the two crystals allow. A relaxation has settled once its forces are under 0.12 eV/Å and the next step promises under 0.03 eV, or once they are under 0.35 eV/Å and two steps have gained under 0.03 eV.", "check_against_measurements": {"summary": "This method failed its comparison with measurements on such contacts. Against published electron barriers of 28 contacts on ZnO and β-Ga₂O₃, it was 0.57 eV off (root mean square), and 0.28 eV too low on average. The difference between two contacts was 0.75 eV off, which is worse than the 0.25 eV of predicting none, as it makes barriers vary with the metal far more than measured ones do. Compounds and interface energies are unchecked. That comparison came before the search was made to favour stoichiometric faces, and a rerun of most of its cases was still worse than predicting none. The calculated gaps of ZnO and β-Ga₂O₃ are only 2.50 and 4.19 eV, against a measured 3.35 (as quoted in Allen's thesis, University of Canterbury, 2008) and 4.88 (as quoted by Mock et al., Physical Review B 96, 245205, 2017), so hole barriers are probably too low. So these values are this method's, and aren't known to be a real contact's.", "properties": {}}, "notes": ["every interface is clean and at 0 K; the search lets the outer 3 to 4 Å of each crystal mix, which for a reactive metal can take up most or all of the contact, as that may be only 11 Å thick", "the search is short and can miss the lowest arrangement, and the barriers have no image lowering or band bending", "the k-mesh is shifted to leave out the zone's centre, so states at a band's very edge aren't sampled; a negative barrier means that the Fermi level lies in the band, and its size is rough", "VASP supplied the band edges' small steps from the k-mesh to the true extrema, and the spin–orbit shift", "in choosing the cells, any more or less O than a stoichiometric face has was priced at whichever end of the semiconductor's range of chemical potentials favours it least"], "caution": "Some of these results are doubtful; see the notes after them.", "electron_barrier_eV": -0.25, "hole_barrier_eV": 4.87, "hse06_band_gap_eV": 4.62, "interface_energy_J_per_m2": -5.84, "interface_energy_with_no_reservoir_J_per_m2": -2.66, "values_are": "means over the cells", "cells_without_a_result": 0, "barrier_standard_error_eV": 0.58, "barrier_standard_error_is": "from the difference between a cell's two interfaces", "chemical_potentials_against_the_elements_eV": {"Ga": -2.59, "O": -1.72, "Mg": -0.1, "La": -0.31}, "cells": [{"contact_face": "(111)", "contact_strains_percent": [-6.0, -6.0], "area_angstrom2": 43.0, "formula": "Ga29La7Mg19O54", "electron_barrier_eV": -0.44, "hole_barrier_eV": 5.06, "interface_energy_J_per_m2": -6.17, "rough_electron_barriers_at_the_semiconductors_upper_and_lower_faces_from_the_field_in_its_middle_eV": [-1.58, 0.71], "depth_of_the_deepest_atom_whose_bonding_differs_from_the_bulks_angstrom": 5.2, "k_mesh": [6, 4, 1], "largest_force_eV_per_angstrom": 0.076, "relaxation_settled": true, "thickest_mixed_layer_angstrom": 3.9, "contact_atoms": 26, "contact_atoms_over_3.6_angstrom_from_the_semiconductors": 10, "structure_from_the_learned_potential": {"lattice_angstrom": [[4.984, 0.0, 0.0], [0.0, 8.633, 0.0], [2.232, 1.222, 33.135]], "species": ["O", "La", "O", "La", "O", "O", "O", "Mg", "O", "Mg", "Ga", "Ga", "Mg", "O", "O", "O", "O", "O", "O", "Ga", "Ga", "Ga", "Ga", "O", "O", "O", "O", "O", "O", "Ga", "Ga", "Ga", "Ga", "O", "O", "O", "O", "O", "O", "Ga", "Ga", "Ga", "Ga", "O", "O", "O", "O", "O", "O", "Ga", "Ga", "Ga", "Ga", "O", "O", "O", "O", "O", "O", "Ga", "Ga", "Ga", "Ga", "O", "O", "O", "O", "O", "O", "Ga", "Ga", "Ga", "Ga", "O", "O", "O", "O", "O", "O", "Ga", "Ga", "Ga", "O", "O", "Mg", "La", "Mg", "O", "O", "O", "Mg", "La", "O", "Mg", "La", "Mg", "Mg", "Mg", "Mg", "Mg", "Mg", "La", "La", "Mg", "Mg", "Mg", "Mg", "Mg", "Mg"], "cartesian_positions_angstrom": [[4.1, 6.753, -11.409], [2.918, 4.758, -10.807], [4.387, 1.918, -10.53], [0.008, -0.173, -10.066], [2.319, 0.11, -9.337], [1.68, 5.748, -9.142], [1.925, 2.924, -9.123], [-0.004, 2.863, -8.862], [4.209, 4.662, -9.003], [2.428, 7.213, -8.175], [2.561, 4.296, -7.971], [2.45, 1.377, -7.864], [0.11, 5.653, -7.485], [0.787, 1.389, -7.006], [0.942, 7.299, -6.842], [3.23, 5.719, -6.771], [3.436, -0.131, -6.94], [3.591, 2.803, -7.173], [1.132, 4.189, -6.655], [0.056, 2.777, -5.877], [2.524, 7.256, -5.706], [5.015, -0.015, -5.699], [2.458, 4.373, -5.199], [1.699, 8.55, -4.534], [4.234, 1.528, -4.61], [1.541, 2.874, -4.476], [4.223, 4.182, -4.564], [1.734, 5.902, -4.433], [4.06, 7.214, -4.532], [2.492, 1.439, -3.657], [0.0, 5.755, -3.657], [0.0, 2.878, -3.064], [2.492, 7.194, -3.064], [0.757, 4.445, -2.24], [3.249, 2.75, -2.24], [0.979, 1.439, -2.24], [3.249, 0.128, -2.24], [0.757, 7.066, -2.24], [3.471, 5.755, -2.24], [2.492, 4.316, -1.417], [0.0, 0.0, -1.417], [2.492, 1.439, -0.823], [0.0, 5.755, -0.823], [4.228, 1.311, 0.0], [1.736, 3.006, 0.0], [4.005, 4.316, 0.0], [1.736, 5.627, 0.0], [4.228, 7.322, 0.0], [1.513, 8.633, 0.0], [0.0, 2.878, 0.823], [2.492, 7.194, 0.823], [2.492, 4.316, 1.417], [4.984, 8.633, 1.417], [3.249, 5.884, 2.24], [0.757, 4.188, 2.24], [3.471, 2.878, 2.24], [0.757, 1.567, 2.24], [3.249, 8.505, 2.24], [0.979, 7.194, 2.24], [0.0, 5.755, 3.064], [2.492, 1.439, 3.064], [0.0, 2.878, 3.657], [2.492, 7.194, 3.657], [1.714, 2.789, 4.509], [4.251, 4.454, 4.526], [1.534, 5.754, 4.578], [4.188, 7.108, 4.635], [1.714, 0.086, 4.577], [4.011, 1.461, 4.572], [2.524, 4.32, 5.291], [4.974, 8.664, 5.531], [-0.001, 5.743, 5.856], [2.453, 1.458, 5.824], [0.837, 1.315, 6.767], [3.127, 3.065, 6.717], [3.292, 5.615, 6.85], [0.704, 7.207, 6.881], [3.414, 0.215, 6.951], [0.815, 4.369, 6.986], [2.526, 7.264, 7.204], [4.882, 2.769, 7.315], [2.418, 4.174, 8.278], [4.376, 2.416, 9.04], [2.661, 7.294, 9.099], [3.393, 0.605, 9.161], [0.312, 6.419, 9.285], [0.666, 1.68, 10.217], [4.85, 8.436, 10.354], [2.423, 1.263, 10.73], [4.222, 5.402, 11.003], [3.072, 7.079, 11.183], [3.137, 3.34, 11.541], [0.344, 2.559, 12.038], [0.497, 5.66, 12.555], [0.722, 0.239, 12.723], [0.567, 3.077, 14.092], [3.145, 7.132, 14.157], [3.082, 1.448, 15.208], [0.608, 5.863, 15.533], [0.602, 0.098, 16.012], [3.082, 4.353, 15.416], [3.093, 7.275, 17.42], [0.572, 2.927, 17.485], [3.012, 1.504, 19.123], [0.598, 5.844, 18.831], [0.424, 0.077, 19.931], [3.123, 4.43, 19.385], [2.742, 7.32, 20.486], [0.781, 3.041, 20.824]]}, "structure_relaxed_in_r2scan": {"lattice_angstrom": [[4.984, 0.0, 0.0], [0.0, 8.633, 0.0], [2.352, 1.234, 33.205]], "species": ["O", "La", "O", "La", "O", "O", "O", "Mg", "O", "Mg", "Ga", "Ga", "Mg", "O", "O", "O", "O", "O", "O", "Ga", "Ga", "Ga", "Ga", "O", "O", "O", "O", "O", "O", "Ga", "Ga", "Ga", "Ga", "O", "O", "O", "O", "O", "O", "Ga", "Ga", "Ga", "Ga", "O", "O", "O", "O", "O", "O", "Ga", "Ga", "Ga", "Ga", "O", "O", "O", "O", "O", "O", "Ga", "Ga", "Ga", "Ga", "O", "O", "O", "O", "O", "O", "Ga", "Ga", "Ga", "Ga", "O", "O", "O", "O", "O", "O", "Ga", "Ga", "Ga", "O", "O", "Mg", "La", "Mg", "O", "O", "O", "Mg", "La", "O", "Mg", "La", "Mg", "Mg", "Mg", "Mg", "Mg", "Mg", "La", "La", "Mg", "Mg", "Mg", "Mg", "Mg", "Mg"], "cartesian_positions_angstrom": [[4.082, 6.769, -11.434], [2.913, 4.802, -10.878], [4.281, 2.044, -10.676], [0.252, 0.006, -10.57], [2.205, 0.155, -9.303], [1.661, 5.711, -9.086], [1.828, 2.867, -9.036], [-0.103, 2.878, -8.978], [4.154, 4.669, -9.016], [2.41, 7.239, -8.213], [2.531, 4.287, -7.993], [2.408, 1.368, -7.837], [0.117, 5.651, -7.549], [0.854, 1.344, -6.804], [0.951, 7.25, -6.782], [3.249, 5.655, -6.712], [3.427, -0.156, -6.906], [3.618, 2.771, -7.208], [1.122, 4.197, -6.626], [0.054, 2.779, -5.881], [2.534, 7.233, -5.711], [5.028, -0.041, -5.701], [2.463, 4.386, -5.214], [1.721, 8.515, -4.476], [4.23, 1.538, -4.572], [1.548, 2.893, -4.439], [4.22, 4.174, -4.526], [1.744, 5.89, -4.395], [4.062, 7.207, -4.506], [2.492, 1.439, -3.657], [0.0, 5.755, -3.657], [0.0, 2.878, -3.064], [2.492, 7.194, -3.064], [0.757, 4.445, -2.24], [3.249, 2.75, -2.24], [0.979, 1.439, -2.24], [3.249, 0.128, -2.24], [0.757, 7.066, -2.24], [3.471, 5.755, -2.24], [2.492, 4.316, -1.417], [0.0, 0.0, -1.417], [2.492, 1.439, -0.823], [0.0, 5.755, -0.823], [4.228, 1.311, 0.0], [1.736, 3.006, 0.0], [4.005, 4.316, 0.0], [1.736, 5.627, 0.0], [4.228, 7.322, 0.0], [1.513, 8.633, 0.0], [0.0, 2.878, 0.823], [2.492, 7.194, 0.823], [2.492, 4.316, 1.417], [4.984, 8.633, 1.417], [3.249, 5.884, 2.24], [0.757, 4.188, 2.24], [3.471, 2.878, 2.24], [0.757, 1.567, 2.24], [3.249, 8.505, 2.24], [0.979, 7.194, 2.24], [0.0, 5.755, 3.064], [2.492, 1.439, 3.064], [0.0, 2.878, 3.657], [2.492, 7.194, 3.657], [1.729, 2.782, 4.479], [4.236, 4.451, 4.506], [1.528, 5.745, 4.534], [4.203, 7.101, 4.598], [1.722, 0.092, 4.542], [4.02, 1.445, 4.54], [2.508, 4.315, 5.316], [4.994, 8.65, 5.534], [0.003, 5.736, 5.855], [2.482, 1.454, 5.815], [0.864, 1.31, 6.739], [3.172, 3.046, 6.713], [3.3, 5.611, 6.837], [0.727, 7.198, 6.849], [3.441, 0.195, 6.913], [0.881, 4.335, 6.881], [2.54, 7.26, 7.229], [4.932, 2.767, 7.317], [2.476, 4.176, 8.272], [4.425, 2.428, 9.026], [2.64, 7.346, 9.099], [3.36, 0.66, 9.148], [0.323, 6.478, 9.362], [0.582, 1.668, 10.332], [4.774, 8.454, 10.39], [2.398, 1.39, 10.676], [4.186, 5.456, 11.029], [3.092, 7.226, 11.243], [3.087, 3.381, 11.622], [0.248, 2.561, 12.109], [0.436, 5.709, 12.612], [0.672, 0.261, 12.916], [0.532, 3.11, 14.177], [3.123, 7.061, 14.212], [3.051, 1.426, 15.334], [0.574, 5.858, 15.574], [0.56, 0.088, 16.204], [3.05, 4.331, 15.585], [3.05, 7.216, 17.448], [0.536, 2.927, 17.54], [2.993, 1.463, 19.013], [0.558, 5.843, 18.87], [0.444, 0.078, 19.91], [3.078, 4.389, 19.372], [2.77, 7.307, 20.459], [0.703, 3.084, 20.776]]}}, {"contact_face": "(111)", "contact_strains_percent": [-6.0, -6.0], "area_angstrom2": 43.0, "formula": "Ga38La6Mg21O66", "electron_barrier_eV": -0.06, "hole_barrier_eV": 4.68, "interface_energy_J_per_m2": -5.5, "rough_electron_barriers_at_the_semiconductors_upper_and_lower_faces_from_the_field_in_its_middle_eV": [0.15, -0.27], "k_mesh": [6, 4, 1], "largest_force_eV_per_angstrom": 0.074, "relaxation_settled": true, "thickest_mixed_layer_angstrom": 1.4, "contact_atoms": 27, "contact_atoms_over_3.6_angstrom_from_the_semiconductors": 14, "structure_from_the_learned_potential": {"lattice_angstrom": [[4.984, 0.0, 0.0], [0.0, 8.633, 0.0], [-0.25, 0.269, 36.764]], "species": ["La", "La", "Mg", "Mg", "Mg", "O", "O", "O", "O", "O", "O", "Mg", "Ga", "Mg", "Ga", "Ga", "O", "O", "O", "O", "O", "O", "Ga", "Ga", "Ga", "Ga", "O", "O", "O", "O", "O", "O", "Ga", "Ga", "Ga", "Ga", "O", "O", "O", "O", "O", "O", "Ga", "Ga", "Ga", "Ga", "O", "O", "O", "O", "O", "O", "Ga", "Ga", "Ga", "Ga", "O", "O", "O", "O", "O", "O", "Ga", "Ga", "Ga", "Ga", "O", "O", "O", "O", "O", "O", "Ga", "Ga", "Ga", "Ga", "O", "O", "O", "O", "O", "O", "Ga", "Ga", "Ga", "Ga", "O", "O", "O", "O", "O", "O", "Ga", "Ga", "Ga", "Ga", "O", "O", "O", "O", "O", "O", "Ga", "Mg", "Ga", "Ga", "Mg", "Mg", "O", "O", "O", "O", "O", "O", "Mg", "La", "La", "Mg", "Mg", "Mg", "Mg", "Mg", "Mg", "La", "La", "Mg", "Mg", "Mg", "Mg", "Mg", "Mg"], "cartesian_positions_angstrom": [[0.02, 5.838, -13.665], [2.487, 1.566, -13.51], [4.979, 3.05, -12.596], [2.485, 7.205, -12.609], [4.976, 0.118, -11.806], [0.725, 4.544, -11.635], [0.889, 1.758, -11.437], [3.481, 2.815, -11.41], [3.117, 8.635, -11.429], [3.393, 5.974, -11.399], [0.954, 7.177, -11.353], [2.47, 4.349, -10.809], [4.997, 5.831, -10.392], [2.481, 1.478, -10.316], [2.512, 7.31, -9.938], [4.932, 2.81, -9.897], [1.715, 3.001, -9.217], [4.134, 4.429, -9.179], [1.604, 5.748, -9.172], [4.235, 7.102, -9.024], [4.043, 1.426, -8.986], [1.73, 0.15, -8.984], [0.037, 0.012, -8.128], [2.453, 4.335, -8.06], [4.944, 5.796, -7.57], [2.54, 1.388, -7.539], [0.923, 4.344, -6.805], [3.232, 3.004, -6.791], [3.229, 5.627, -6.775], [0.787, 1.344, -6.78], [0.777, 7.316, -6.778], [3.504, 8.607, -6.741], [0.0, 2.882, -5.916], [2.486, 7.193, -5.888], [4.978, 0.0, -5.286], [2.497, 4.314, -5.255], [1.736, 8.51, -4.522], [4.219, 1.577, -4.528], [1.513, 2.875, -4.526], [4.241, 4.192, -4.528], [1.727, 5.882, -4.522], [4.006, 7.179, -4.518], [2.492, 1.439, -3.657], [0.0, 5.755, -3.657], [0.0, 2.878, -3.064], [2.492, 7.194, -3.064], [0.757, 4.445, -2.24], [3.249, 2.75, -2.24], [0.979, 1.439, -2.24], [3.249, 0.128, -2.24], [0.757, 7.066, -2.24], [3.471, 5.755, -2.24], [2.492, 4.316, -1.417], [0.0, 0.0, -1.417], [2.492, 1.439, -0.823], [0.0, 5.755, -0.823], [4.228, 1.311, 0.0], [1.736, 3.006, 0.0], [4.005, 4.316, 0.0], [1.736, 5.627, 0.0], [4.228, 7.322, 0.0], [1.513, 8.633, 0.0], [0.0, 2.878, 0.823], [2.492, 7.194, 0.823], [2.492, 4.316, 1.417], [4.984, 8.633, 1.417], [3.249, 5.884, 2.24], [0.757, 4.188, 2.24], [3.471, 2.878, 2.24], [0.757, 1.567, 2.24], [3.249, 8.505, 2.24], [0.979, 7.194, 2.24], [0.0, 5.755, 3.064], [2.492, 1.439, 3.064], [0.0, 2.878, 3.657], [2.492, 7.194, 3.657], [1.725, 2.738, 4.53], [4.243, 4.444, 4.527], [1.518, 5.767, 4.528], [4.223, 7.065, 4.528], [1.743, 0.123, 4.541], [4.004, 1.446, 4.532], [2.496, 4.313, 5.238], [4.981, 8.635, 5.265], [0.009, 5.768, 5.903], [2.488, 1.429, 5.913], [3.278, 5.66, 6.784], [3.278, 2.987, 6.759], [3.445, 8.62, 6.805], [0.984, 4.331, 6.777], [0.768, 7.305, 6.803], [0.757, 1.335, 6.815], [4.996, 2.915, 7.595], [2.486, 7.178, 7.647], [2.538, 4.322, 8.013], [4.967, 8.618, 8.06], [4.154, 4.144, 9.106], [1.891, 5.793, 9.14], [1.664, 8.49, 9.089], [4.103, 7.332, 9.224], [1.62, 2.929, 9.073], [4.24, 1.459, 9.167], [2.474, 1.386, 9.914], [0.062, 5.778, 10.134], [2.56, 7.17, 10.426], [0.027, 2.867, 10.373], [2.552, 4.354, 10.665], [0.0, 8.608, 10.866], [1.044, 1.547, 11.256], [3.161, 0.09, 11.463], [0.772, 4.314, 11.329], [0.976, 7.082, 11.485], [3.452, 2.846, 11.513], [3.429, 5.838, 11.603], [2.426, 1.62, 12.681], [2.303, 7.129, 13.406], [4.654, 4.112, 13.266], [4.767, 0.562, 15.066], [2.208, 4.556, 15.388], [2.265, 1.753, 16.239], [4.728, 6.199, 16.209], [4.74, 3.27, 16.871], [2.243, 7.557, 17.0], [2.253, 4.66, 18.484], [4.743, 0.421, 18.453], [2.255, 1.798, 19.92], [4.746, 6.159, 19.789], [4.749, 3.262, 20.871], [2.246, 7.567, 20.819], [2.267, 4.693, 21.636], [4.736, 0.386, 21.723]]}, "structure_relaxed_in_r2scan": {"lattice_angstrom": [[4.984, 0.0, 0.0], [0.0, 8.633, 0.0], [-0.187, 0.296, 36.571]], "species": ["La", "La", "Mg", "Mg", "Mg", "O", "O", "O", "O", "O", "O", "Mg", "Ga", "Mg", "Ga", "Ga", "O", "O", "O", "O", "O", "O", "Ga", "Ga", "Ga", "Ga", "O", "O", "O", "O", "O", "O", "Ga", "Ga", "Ga", "Ga", "O", "O", "O", "O", "O", "O", "Ga", "Ga", "Ga", "Ga", "O", "O", "O", "O", "O", "O", "Ga", "Ga", "Ga", "Ga", "O", "O", "O", "O", "O", "O", "Ga", "Ga", "Ga", "Ga", "O", "O", "O", "O", "O", "O", "Ga", "Ga", "Ga", "Ga", "O", "O", "O", "O", "O", "O", "Ga", "Ga", "Ga", "Ga", "O", "O", "O", "O", "O", "O", "Ga", "Ga", "Ga", "Ga", "O", "O", "O", "O", "O", "O", "Ga", "Mg", "Ga", "Ga", "Mg", "Mg", "O", "O", "O", "O", "O", "O", "Mg", "La", "La", "Mg", "Mg", "Mg", "Mg", "Mg", "Mg", "La", "La", "Mg", "Mg", "Mg", "Mg", "Mg", "Mg"], "cartesian_positions_angstrom": [[0.002, 5.76, -13.618], [2.477, 1.488, -13.481], [4.976, 2.962, -12.63], [2.482, 7.143, -12.624], [4.971, 0.045, -11.802], [0.611, 4.354, -11.364], [0.889, 1.691, -11.374], [3.489, 2.719, -11.367], [3.11, 8.544, -11.346], [3.352, 5.947, -11.283], [0.945, 7.079, -11.295], [2.475, 4.27, -10.914], [4.964, 5.796, -10.314], [2.492, 1.417, -10.285], [2.49, 7.265, -9.933], [4.963, 2.815, -9.951], [1.724, 2.899, -9.081], [4.138, 4.407, -9.059], [1.553, 5.743, -9.031], [4.212, 7.085, -8.956], [4.052, 1.438, -8.936], [1.724, 0.106, -8.929], [0.017, 0.009, -8.123], [2.466, 4.322, -8.053], [4.965, 5.779, -7.558], [2.518, 1.42, -7.579], [0.945, 4.342, -6.728], [3.229, 3.0, -6.718], [3.245, 5.623, -6.719], [0.786, 1.326, -6.721], [0.758, 7.312, -6.709], [3.488, 8.639, -6.7], [-0.002, 2.874, -5.912], [2.493, 7.202, -5.899], [4.984, 0.0, -5.298], [2.492, 4.316, -5.269], [1.736, 8.505, -4.481], [4.228, 1.571, -4.484], [1.511, 2.882, -4.478], [4.23, 4.188, -4.483], [1.736, 5.883, -4.477], [4.003, 7.192, -4.479], [2.492, 1.439, -3.657], [0.0, 5.755, -3.657], [0.0, 2.878, -3.064], [2.492, 7.194, -3.064], [0.757, 4.445, -2.24], [3.249, 2.75, -2.24], [0.979, 1.439, -2.24], [3.249, 0.128, -2.24], [0.757, 7.066, -2.24], [3.471, 5.755, -2.24], [2.492, 4.316, -1.417], [0.0, 0.0, -1.417], [2.492, 1.439, -0.823], [0.0, 5.755, -0.823], [4.228, 1.311, 0.0], [1.736, 3.006, 0.0], [4.005, 4.316, 0.0], [1.736, 5.627, 0.0], [4.228, 7.322, 0.0], [1.513, 8.633, 0.0], [0.0, 2.878, 0.823], [2.492, 7.194, 0.823], [2.492, 4.316, 1.417], [4.984, 8.633, 1.417], [3.249, 5.884, 2.24], [0.757, 4.188, 2.24], [3.471, 2.878, 2.24], [0.757, 1.567, 2.24], [3.249, 8.505, 2.24], [0.979, 7.194, 2.24], [0.0, 5.755, 3.064], [2.492, 1.439, 3.064], [0.0, 2.878, 3.657], [2.492, 7.194, 3.657], [1.732, 2.748, 4.468], [4.236, 4.451, 4.464], [1.511, 5.754, 4.47], [4.232, 7.068, 4.48], [1.728, 0.128, 4.485], [4.002, 1.438, 4.473], [2.5, 4.316, 5.243], [4.976, 8.638, 5.322], [0.007, 5.775, 5.911], [2.48, 1.426, 5.905], [3.239, 5.646, 6.687], [3.255, 3.011, 6.672], [3.472, 8.631, 6.712], [0.952, 4.31, 6.719], [0.777, 7.312, 6.75], [0.749, 1.33, 6.737], [4.953, 2.888, 7.572], [2.518, 7.195, 7.613], [2.499, 4.331, 7.987], [4.972, 8.622, 8.155], [4.122, 4.175, 9.029], [1.83, 5.789, 9.074], [1.711, 8.506, 8.965], [4.0, 7.242, 8.999], [1.585, 2.917, 8.996], [4.195, 1.555, 8.975], [2.47, 1.386, 9.897], [0.03, 5.846, 10.096], [2.542, 7.222, 10.36], [-0.005, 2.846, 10.295], [2.516, 4.394, 10.616], [-0.008, 8.683, 11.866], [1.007, 1.555, 11.197], [3.147, 0.137, 11.31], [0.719, 4.314, 11.242], [0.99, 7.097, 11.427], [3.395, 2.817, 11.386], [3.426, 5.886, 11.513], [2.385, 1.656, 12.681], [2.313, 7.061, 13.433], [4.633, 4.138, 13.174], [4.815, 0.445, 14.932], [2.205, 4.436, 15.305], [2.31, 1.63, 16.146], [4.763, 6.107, 16.199], [4.774, 3.182, 16.766], [2.282, 7.454, 17.019], [2.305, 4.556, 18.425], [4.796, 0.358, 18.39], [2.311, 1.724, 19.798], [4.799, 6.082, 19.633], [4.797, 3.207, 20.71], [2.299, 7.482, 20.673], [2.302, 4.632, 21.616], [4.785, 0.321, 21.615]]}}], "notes_on_the_results": {"notes": ["in cells 1 and 2 one or more of the contact's atoms have at least four O neighbours, as in their oxide, which the mixed layer's thickness can miss; the barrier is that of this reacted interface", "in cells 1 and 2 the two interfaces together hold much more O than the semiconductor's formula gives, as the search could add and remove atoms; a real contact with less O to draw on could have another barrier", "at electron barriers under 0.27 eV the Fermi level is inside r²SCAN's own conduction band, whose electrons may hold the barrier up", "in 1 of its 2 cells the two crystals have mixed, so the interface isn't abrupt: the barrier there is that of the mixed layer found, and not of the contact's own crystal and face, and the interface energy includes the heat of that reaction, as far as this thin cell and short search let it go", "the search could add or remove atoms at the chemical potentials given, as if from a reservoir, and the interface energy includes what that gained; had the two crystals been their only source, with pure elements left over, the same cells would give −2.66 J/m², or less if those elements reacted in turn"]}, "run_times": ["structure search with the learned potential PET-MAD, 2 runs (109 to 131 atoms): 663 to 753 s each on 16 vCPUs (AMD EPYC).", "r²SCAN relaxation in our DFT code, 2 runs (109 to 131 atoms): 106 to 283 s each on 16 vCPUs (AMD EPYC).", "r²SCAN single point in our DFT code (109 atoms): 298 s on 16 vCPUs (AMD EPYC).", "r²SCAN single point in our DFT code (131 atoms): 134 s on 16 vCPUs (AMD EPYC)."]}